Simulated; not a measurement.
{"formula": "YCuSe2", "space_group": "C2/m", "property": "point defect", "of": {"defect": "Mg on Cu's site"}, "method": {"name": "HSE06 supercell at one k-point, with the atoms held where r²SCAN left them after a search in PBEsol, and corrected for its size", "program": "VASP 6.6.1, with our DFT code for the band gap and the permittivities, and pydefect 0.10.1 for the correction"}, "notes": ["Charges from +1 to −1 were calculated, in a supercell of 48 atoms whose images lie 9.6 Å apart. There, at one mean-value k-point, away from Γ, VASP relaxed ten defect structures with PBEsol, and then, with r²SCAN, the best at each charge that the defect held. A relaxation stops, often at its first step in the second functional, once it is predicted to gain under 4 meV more in the first or 8 meV in the second, and that gain is counted. One that runs out of steps may have up to 50 meV left. The size correction (after Kumagai and Oba) uses a static permittivity of 11.2 to 15.9 by axis.", "Only the nearest neighbours are listed, so longer bonds may be left out.", "A shallow level's depth isn't the hybrid's own, since the model takes its mass and permittivity from the study in r²SCAN.", "The remaining notes are on the crystal's structure and ground state.", "r²SCAN puts Cu's and Ag's filled d levels too high, so such a compound's gap is typically 0.6 to 1.1 eV too narrow, and can close."], "caution": "Some of these results are doubtful; see the notes after them.", "values": {"host_band_gap_eV": 1.97, "stable_charges": [1, 0], "transition_levels": [{"charges": "+1/0", "above_valence_band_eV": 1.91, "below_conduction_band_eV": 0.06, "kind": "shallow donor"}]}, "structure": {"cell": {"a": 14.556, "b": 4.07, "c": 7.088, "beta": 117.98}, "sites": [["Y", "4i", 0.2496, 0, 0.255], ["Cu", "4i", 0.0642, 0, 0.4056], ["Se", "4i", 0.1267, 0, 0.7954], ["Se", "4i", 0.3805, 0, 0.7058]], "relaxed_in": "r²SCAN", "starting_structure": "a guess, made by putting other elements into another crystal's structure, and relaxing or resizing it with learned potentials"}, "ground_state": {"method": "r²SCAN", "program": "our DFT code", "energy_above_hull_meV_per_atom": 3, "magnetic_order": "none"}, "notes_on_the_results": {"notes": ["VASP then ran HSE06 on two of the defect's structures and on the perfect cell, with the atoms held. Those are the states that were stable in r²SCAN or might become so, and the hybrid hasn't tested any other charge. The valence-band top is the perfect cell's highest level, moved by r²SCAN's step from its k-point to the true top, and the gap of 2.0 eV is HSE06's by our DFT code.", "As the Fermi level rises through the gap, the defect's charge goes from +1 to 0. (+1/0) is shallow: no deeper state of its electron was found, and a hydrogen-like model with a calculated band mass of 0.93 free-electron masses binds it by roughly 0.063 eV. No negative state was found to be stable in the gap.", "Counting from the valence-band top, the study from r²SCAN's energies, in the same gap, has (+1/0) shallow, about 0.063 eV from the conduction-band bottom by a hydrogen-like model.", "At a charge of +1, it has 4 Se at 2.45 to 2.56 Å and 1 Cu at 2.85 Å, where Cu had 4 Se at 2.46 Å and 1 Cu at 2.76 Å.", "In HSE06 some of the charge is in a band at a charge of 0, so that state is left out.", "At a charge of −1 the extra electrons spread widely from each of the search's usual starting structures that settled in PBEsol, whose conduction band lies too low. So four distorted starting structures were relaxed again at a k-point where that band lies 0.23 eV higher. None gave a settled structure with those electrons localised in the gap. A DX centre isn't ruled out.", "These further numbers aren't settled. A state at a charge of 0 isn't counted, since some of the charge is in a band. If it is counted, then by HSE06's own states, at +1 and 0, (+1/0) lies 0.07 eV below the conduction-band bottom. The energy of so spread an electron depends on the cell. At its one k-point, the perfect crystal's lowest empty level lies 0.20 eV above the conduction-band bottom, and the electron gains up to 0.12 eV by exchange with itself."], "on_the_method": {"known_error": "Twenty donors' levels were 0.13 eV from measured ones on average, but the eight deeper than 0.1 eV were 0.3 off and the worst 1.2."}}, "run_times": {"this_property": ["Our DFT code, r²SCAN single point (8 atoms, 48 k-points): 8 s on 4 vCPUs (Intel Xeon).", "Our DFT code, HSE06 single point with band energies (8 atoms, 108 k-points, bands at 2 k-points): 66 s on 16 vCPUs (AMD EPYC).", "Our DFT code, r²SCAN single point with band energies (8 atoms, 108 k-points, bands at 4 k-points): 11 s on 4 vCPUs (Intel Xeon).", "Our DFT code, r²SCAN DFPT Γ-point phonons, permittivity and Born charges with their ground state (8 atoms, 135 k-points, further k-points of its own for the field's response): 59 s on 16 vCPUs (AMD EPYC).", "pydefect, finite-size charge corrections, 10 runs: 2 to 3 s each on 4 vCPUs, summing to 21 s.", "Its runs, timed or not, include those on the perfect crystal, and the semilocal search for the defect's structures."]}}